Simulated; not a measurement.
{"material": "amorphous Si₂₅Te₅₀Se₂₅", "nominal_atomic_percent": {"Se": 25.0, "Si": 25.0, "Te": 50.0}, "how_its_cells_were_made": "A learned potential (a NEP) cooled 6 melts of about 100 atoms (starting temperature 1200 K) at 0.7 K/ps, under 0.3 GPa, and another, PET-MAD, annealed them. VASP, in r²SCAN+rVV10 without spin, then relaxed each glass's atoms and volume at 0 K. The melts were cooled under a load, which was chosen to bring six trial glasses near their measured densities. So fast a quench leaves more disorder than a real glass has, and the composition may really crystallise or unmix.", "cells": 6, "density": {"method": "The volume that VASP's r²SCAN+rVV10 gave after the learned potential's quench.", "known_error": "It was about 4% under the measured density in 32 chalcogenide glasses and films.", "g_per_cm3": 4.36}, "thermal_conductivity": {"method": "Calculated by the harmonic theory of Allen and Feldman, in r²SCAN+rVV10 without spin, by our plane-wave PAW DFT code. That relaxed each cell's atoms again at its volume, to 0.003 eV/Å, and found its force constants by perturbation theory, at 300 eV and Γ. They were interpolated to 4×4×4 wavevectors, with the long-ranged forces of the Born charges. Those forces are left out in cells 4 and 6, where the filled and empty levels at that k-point, which may be a defect's, lie within 0.5 eV, and the levels there are smeared by 0.05 eV. A mode's diffusivity sums its couplings to the others by the heat flux, and we gave that sum's delta function a Gaussian's standard deviation of 0.35 to 0.36 meV, which is four spacings of the lower half of the modes. The modes have Bose–Einstein statistics, and the structure is frozen at every temperature. Anharmonicity, the long free paths of sound waves, any electrons' heat and a film's interfaces are left out.", "known_error": "It usually reads low, and it failed its check on changes. For about 35 chalcogenide glasses and films at room temperature, it gave a median of about 0.75 of the measured value, and 0.6 to 1.15 for eight in ten. Most bulk selenides read about 0.7, as did Ge₂Sb₂Te₅, the best-measured film, while one laboratory's films and two Te-rich glasses mostly read high. It followed the changes among bulk Ge–Ga–Se glasses, but among like tellurides it did worse than assuming none. Other temperatures are unchecked, and many such glasses soften or crystallise below 600 K.", "numerical_tests": "In tests on about ten chalcogenide cells, another k-point moved the value at 300 K by up to 4%, and the recommended 500 eV by about 1% at most. Leaving out the Born charges' forces lowered it by 2 to 6%. VASP's force constants, with our own sum, gave 7% more in one cell. Twice the atoms moved GeSe₂'s by −1 ± 3%.", "cautions": ["Some of these results are doubtful; see the notes after them."], "at_300_k_w_per_m_k": 0.118, "its_standard_error_over_the_cells": 0.003, "by_cell_at_300_k_w_per_m_k": {"1": 0.131, "2": 0.115, "3": 0.119, "4": 0.114, "5": 0.119, "6": 0.112}, "thermal_diffusivity_at_300_k_mm2_per_s": 0.106, "by_temperature_w_per_m_k": {"100 K": 0.107, "150 K": 0.113, "200 K": 0.116, "250 K": 0.117, "300 K": 0.118, "400 K": 0.119, "500 K": 0.12, "600 K": 0.12}, "notes_on_the_results": {"cautions": ["In cells 3 and 5, some interpolated modes away from Γ are imaginary, and are left out."]}}, "minimum_thermal_conductivity": {"method": "Cahill and Pohl's formula, for comparison, with the speeds of sound from Voigt's averages of VASP's r²SCAN+rVV10 elastic constants. For those a learned potential proposed how the ions follow a strain.", "known_error": "It reads high. For about 35 chalcogenides, the value at 300 K was a median 1.3 times the measured one, and 1.1 to 2.1 for eight in ten. Such cells' Young's moduli average about 14% under the measured ones, so the speeds are probably a little low.", "longitudinal_and_transverse_speeds_km_per_s": [2.14, 1.17], "at_300_k_w_per_m_k": 0.23, "at_high_temperature_w_per_m_k": 0.24}, "thermodynamics": {"method": "Our harmonic sums over the same r²SCAN+rVV10 modes of our DFT code, at constant volume.", "known_error": "They weren't checked against measurements. They leave out anharmonicity, expansion, the glass transition and the configurational entropy.", "heat_capacity_j_per_g_k": {"100 K": 0.184, "150 K": 0.216, "200 K": 0.235, "250 K": 0.247, "300 K": 0.255, "400 K": 0.263, "500 K": 0.267, "600 K": 0.27}, "vibrational_entropy_at_300_k_j_per_k_and_mole_of_atoms": 41.5, "zero_point_energy_mev_per_atom": 30.5}, "vibrations": {"method": "Our sums over the same harmonic r²SCAN+rVV10 modes and Allen–Feldman diffusivities of our DFT code, with the cells pooled. A participation ratio is 1 where all atoms share a mode's energy equally.", "known_error": "They weren't checked against measurements. In four cells of various glasses, VASP's wavenumbers agreed within about 5 cm⁻¹ (root mean square). So small a cell describes the lowest band poorly, and overstates a localised mode's participation ratio.", "columns": ["per cent of the modes", "their mean diffusivity in mm²/s", "per cent of the conductivity at 300 K", "their mean participation ratio at Γ", "per cent of the infrared intensity at Γ, by the Born charges of cells 1, 2, 3 and 5"], "by_wavenumber_per_cm": {"0 to 50": [19.7, 0.259, 51.7, 0.36, 1.9], "50 to 100": [26.8, 0.129, 34.7, 0.36, 4.4], "100 to 150": [14.4, 0.049, 6.9, 0.21, 5.1], "150 to 200": [12.3, 0.013, 1.5, 0.09, 3.6], "200 to 250": [2.2, 0.001, 0.0, 0.05, 0.9], "250 to 300": [0.8, 0.002, 0.0, 0.04, 2.3], "300 to 350": [6.1, 0.02, 1.0, 0.05, 25.7], "350 to 400": [9.0, 0.041, 2.9, 0.09, 40.6], "400 to 450": [6.1, 0.023, 1.0, 0.08, 13.0], "450 to 500": [2.3, 0.008, 0.1, 0.05, 2.2], "500 to 550": [0.4, 0.0, 0.0, 0.02, 0.2]}}, "dielectric_response": {"method": "Perturbation theory in r²SCAN+rVV10 by our DFT code, on one shifted k-point, with the ions' part from the harmonic modes at Γ. One soft mode can dominate that part in a cell, so these are medians over cells 1, 2, 3 and 5.", "known_error": "These weren't checked against measurements, and defect levels in a quenched cell's gap can inflate them. In 99 chalcogenide cells the electronic constant was a median 6% above that of a method in VASP, and the static one 9%. In cells 1, 2, 3 and 5, the program warned that the k-points may be too few for this response.", "electronic_dielectric_constant": 8.47, "static_dielectric_constant": 12.5, "mean_born_charges_e": {"Se": -1.42, "Si": 2.16, "Te": -0.39}}, "run_times": ["r²SCAN+rVV10 relaxation, perturbation theory with a field and Allen–Feldman sums in our DFT code, 4 runs (100 atoms): 881 to 2,415 s each on 16 vCPUs (AMD EPYC).", "r²SCAN+rVV10 relaxation, perturbation theory and Allen–Feldman sums in our DFT code, 2 runs (100 atoms): 959 to 2,359 s each on 16 vCPUs (AMD EPYC)."]}